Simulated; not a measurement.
{"film": "amorphous MgSiO₃", "gas": "H₂O", "bond": "Si–O", "reaction": "Si–O + H₂O → Si–OH + H–O", "method": "Plane-wave PAW DFT in VASP 6.6.1, at Γ, in fixed periodic cells with one molecule and no spin. The learned potential PET-MAD, with D3(BJ), proposed paths from each bond's roomiest sides, chose the bonds that DFT repeats, and chose the optimiser's steps. r²SCAN+rVV10 converged every minimum and saddle on its own forces at 400 eV, and relaxed down both sides of each saddle. Vibrations, and the energies that an outcome or a doubt quotes, are also at those settings. The other energies are single points at those structures, at 600 eV and with harder PAW datasets for most non-metals, in r²SCAN+rVV10, r²SCAN, rev-vdW-DF2 and PBE0-D3(BJ), of which the last three may prefer other structures. The top and the products were also tried as a triplet and with opposed spins, in r²SCAN+rVV10.", "cells": "The film is modelled by 5 periodic cells, with no surface, which were chosen from 8 for a low energy and a wide gap. They were quenched from the melt, with springs to keep hot anions from pairing: 5 by the learned potential NEP89, under 1 GPa, at a median of about 9 K/ps. The learned potential PET-MAD-S 1.6 then annealed each briefly and kept whichever of 210 or more local disturbances lowered it, and r²SCAN+rVV10 relaxed it to zero stress. This record uses 3 of them, with their atoms relaxed again in VASP.", "atoms_in_a_cell": {"Mg": 22, "O": 66, "Si": 22}, "check_against_measurements": "These reactions missed our check against the literature, which is thin, and covers only H₂O and H₂ at Si–O, Ge–O, Si–Si and Si–N. With zero-point energies, r²SCAN+rVV10's lowest energies of reaction were 0.5 to 1.6 eV under four measured enthalpies, in silica, a sodium silicate and amorphous silicon, with one sign right. That mean error of 1.1 eV, or 530% of their size, misses both our first mark of 35% and the looser 0.3 eV that replaced it. Looking afterwards, we found each measured value between our lowest and typical ones, so these quickly made cells' most strained bonds are probably weaker than those that such measurements see. Only two of three measured orders were right, as H₂ came out harder to free from silicon than from its nitride. Two barriers met their mark of 25% on average, which says little: H₂'s release from silicon was 36% too high, and SiO₂'s typical barrier for H₂O matched a value that a model only extrapolates from the growth of cracks.", "known_errors": "In 14 such reactions of small molecules, all four functionals put the top too low against CCSD(T), by 0.16 to 0.23 eV on average (12 to 18%). So their agreement doesn't bound the error, and a rate may be 10³ to 10⁴ times too high at 25 °C, though tunnelling would raise the true one. Their energies of reaction were 0.03 to 0.05 eV off (4 to 8%). At 26 bonds in films, none of them a sulphide or selenide, our second DFT code agreed in r²SCAN+rVV10 to about 0.01 eV (1 to 2%). So did a 2×2×2 mesh, but for In₂O₃ and silicon's Si–Si, where it was 0.05 to 0.08 eV higher (3 to 13%). The search can miss the molecule's lowest pose near a bond, which leaves a barrier too low. The rest is by the learned potential. In a cell twice as wide, tops moved by 0.05 eV on average (3%) and products by 0.08 eV (13%), mostly down. The choice of random bonds leaves a typical value unsure by about 0.2 eV (11% of a top, and 27% of an energy of reaction), and a lowest value depends on these cells' few most strained bonds. The search is less sure in a film with a metal. In three of six such cases, twice the effort found a top or products 0.3 to 0.4 eV lower (about half the lowest values' mean size). It moved medians by up to 0.4 eV (45% of their mean size) for H₂O, and by up to 1.9 eV (160%) for HBr in Al₂O₃, so a large molecule's typical values in a dense film mean little.", "definitions": "The molecule H–Y splits across one of the film's bonds M–X, to give M–Y and X–H. Here M is Si, X is O, and Y is the molecule's O. In a silicate X may have no second Si, so that the reaction there cuts no bridge between two Si. Energies over the free gas include the strain of making room in a cell of fixed volume, which a surface would spare, and which can outweigh the bonds' own energies in a dense film or for a large molecule. The molecule reacts alone, inside the film. A second molecule, a surface, a charge or a radical can lower the barrier greatly. Other reactions, as where H goes to an atom that isn't bonded to M, weren't searched, and may be easier or end lower. These products too may lie lower once they have moved further apart. The top is the path's highest saddle, and the barrier counts from the lowest minimum found before it, which is usually the intact molecule near the bond or bound to M. Its way through the film to that minimum isn't included, and may be the slower step. The potential also proposed other forms of the molecule and of the products near the path's two ends, and the ways between those and the path weren't followed. The energy of reaction is that of the products' lowest form found. Where the film relaxed lower once the gas was taken away, energies count from that. Rates are for one bond, by harmonic transition-state theory, with no tunnelling or back reaction. Only the molecule, M, X and X's own H vibrate, none more softly than 60 cm⁻¹. A prefactor goes with the barrier as given, and so holds the zero-point term. The rate at 1 bar is the rate once there times the chance that a molecule is there, in equilibrium with an ideal gas, and free energies have each gas at 1 bar. The film needn't last at these temperatures.", "search": "The cells have 264 such bonds. The potential searched 24 at random, and 24 more whose tops or products were their cell's lowest in a quicker look at the rest. At the random ones it found a saddle at 20, the molecule splitting at another bond first at 3 and products that didn't last at 1. Those counts aren't DFT's. At each bond with a barrier the potential then tried eight more poses of the intact molecule, and any in which the film had moved far or settled was passed over. DFT relaxed the lowest if it looked likely to add at least 0.08 eV and a tenth to the barrier, beyond any lasting change of the film at the path's start. ", "summary_eV": {"the lowest top over the free gas": {"r²SCAN+rVV10": -0.11, "r²SCAN": 0.13, "rev-vdW-DF2": 0.1, "PBE0-D3(BJ)": -0.01, "note": "M and X stay bonded."}, "the barrier at the bond with the lowest top": {"r²SCAN+rVV10": 0.49, "r²SCAN": 0.48, "rev-vdW-DF2": 0.5, "PBE0-D3(BJ)": 0.49, "note": "M and X stay bonded."}, "the lowest energy of reaction": {"r²SCAN+rVV10": -0.96, "r²SCAN": -0.75, "rev-vdW-DF2": -0.64, "PBE0-D3(BJ)": -0.93}, "a typical top over the free gas": {"r²SCAN+rVV10": 1.26, "r²SCAN": 1.5, "rev-vdW-DF2": 1.38, "PBE0-D3(BJ)": 1.34, "note": "It's over 3 bonds. M and X stay bonded at 3 of them."}, "a typical barrier": {"r²SCAN+rVV10": 2.24, "r²SCAN": 2.24, "rev-vdW-DF2": 2.16, "PBE0-D3(BJ)": 2.22, "note": "It's over 3 bonds. M and X stay bonded at 3 of them."}, "a typical energy of reaction": {"r²SCAN+rVV10": 0.64, "r²SCAN": 0.88, "rev-vdW-DF2": 0.74, "PBE0-D3(BJ)": 0.7, "note": "It's over 3 bonds. M and X stay bonded at 3 of them."}}, "methods_agree_on": {"the sign of the lowest energy of reaction": true, "the sign of a typical energy of reaction": true, "the order of the bonds' tops": true, "the order of their energies of reaction": true}, "bonds": [{"cell": 1, "atoms_M_and_X": [105, 23], "chosen_for": "being typical", "outcome": "The path has one saddle. The barrier counts from another minimum of the molecule's, which lies 0.38 eV under the path's start. That minimum was found close by in another search, which may not be among these runs. The molecule rests on another atom than M, and the barrier includes its move from there, where it may split more easily. With the rest of the film held, the reacting atoms have no unstable vibration at the top, so their softest stands in for it, and any rate is rougher. M and X stay bonded in the products.", "over_the_free_gas_and_the_bare_film_eV": {"before the top": {"r²SCAN+rVV10": -1.58, "r²SCAN": -1.35, "rev-vdW-DF2": -1.37, "PBE0-D3(BJ)": -1.5}, "top": {"r²SCAN+rVV10": 1.58, "r²SCAN": 1.81, "rev-vdW-DF2": 1.82, "PBE0-D3(BJ)": 1.61}, "products": {"r²SCAN+rVV10": 0.32, "r²SCAN": 0.56, "rev-vdW-DF2": 0.46, "PBE0-D3(BJ)": 0.37}}, "barrier_eV": {"r²SCAN+rVV10": 3.17, "r²SCAN": 3.16, "rev-vdW-DF2": 3.19, "PBE0-D3(BJ)": 3.12}, "r²SCAN+rVV10": {"zero-point_energies_to_add_eV": {"before the top": 0.08, "top": 0.14, "products": 0.15}, "bare_film": {"M's_neighbours_Å": "O 1.59, O 1.62, O 1.65, O 1.66", "X's_neighbours_Å": "Si 1.62, Mg 1.96, Mg 2.08", "angles_at_X_from_M_degrees": [98, 130], "distances_Å": {"M–X": 1.62}, "Bader_charges": {"M": 3.22, "X": -1.63}, "gap_at_Γ_eV": {"r²SCAN+rVV10": 4.46, "PBE0-D3(BJ)": 6.43}}, "before the top": {"distances_Å": {"M–X": 1.62, "M–Y": 4.49, "Y–H": 0.98, "X–H": 2.99}, "Bader_charges": {"M": 3.23, "X": -1.63, "Y": -1.4, "H": 0.65}, "Y's_neighbours_Å": "H 0.98, H 1.09, Mg 2.10, Mg 2.23", "other_bonds_changed": {"made": {"Mg–O": 2, "Mg–O(Y)": 2}, "parted": {"Mg–O": 1}}, "gap_at_Γ_eV": {"r²SCAN+rVV10": 4.68, "PBE0-D3(BJ)": 6.63}}, "top": {"distances_Å": {"M–X": 1.74, "M–Y": 1.92, "Y–H": 1.61, "X–H": 0.99}, "Bader_charges": {"M": 3.23, "X": -1.46, "Y": -1.48, "H": 0.62}, "other_bonds_changed": {"made": {"Mg–O(Y)": 1}, "parted": {"Mg–O(X)": 1}}, "gap_at_Γ_eV": {"r²SCAN+rVV10": 4.52, "PBE0-D3(BJ)": 6.48}}, "products": {"distances_Å": {"M–X": 1.76, "M–Y": 1.82, "Y–H": 3.15, "X–H": 1.0}, "Bader_charges": {"M": 3.23, "X": -1.52, "Y": -1.48, "H": 0.66}, "Y's_neighbours_Å": "H 0.97, Si 1.82, Mg 2.08", "other_bonds_changed": {"made": {"Mg–O(Y)": 1}}, "gap_at_Γ_eV": {"r²SCAN+rVV10": 4.47, "PBE0-D3(BJ)": 6.43}}, "atoms_about_M_at_the_top_Å": "Si(M) 0.00 0.00 0.00; O -1.33 -0.65 0.72; O 1.32 -0.31 0.96; O 0.20 -1.12 -1.29; O(X) -0.30 1.62 0.55; O(Y) 1.05 1.15 -1.13; H(H) 0.26 2.10 -0.10; H 1.55 0.81 -1.89; Mg 2.45 1.47 0.27; Si -0.40 -0.85 -2.75; Si 1.65 -1.67 1.79; Mg -1.35 3.20 0.46; O -0.13 1.13 3.40; O -3.10 2.10 0.65; O 0.31 0.21 -3.80; O 3.82 0.49 -0.61; O 2.70 0.40 -3.06; O 0.38 4.32 0.79; O 2.85 3.33 0.69", "rates": {"25 °C": {"log10_prefactor_per_s": 11.5, "log10_rate_once_there_per_s": -42.1, "log10_rate_at_1_bar_per_s": -42.1, "its_range_over_the_methods": [-42.5, -41.2], "free_energy_of_reaction_eV": 0.93}, "400 °C": {"log10_prefactor_per_s": 12.2, "log10_rate_once_there_per_s": -11.5, "log10_rate_at_1_bar_per_s": -11.5, "its_range_over_the_methods": [-11.7, -11.1], "free_energy_of_reaction_eV": 1.6}, "900 °C": {"log10_prefactor_per_s": 12.4, "log10_rate_once_there_per_s": -1.2, "log10_rate_at_1_bar_per_s": -3.0, "its_range_over_the_methods": [-4.0, -3.0], "free_energy_of_reaction_eV": 2.46}}}}, {"cell": 2, "atoms_M_and_X": [93, 39], "chosen_for": "a low top", "outcome": "The path has one saddle. The molecule rests on another atom than M, and the barrier includes its move from there, where it may split more easily. With the rest of the film held, the reacting atoms have no unstable vibration at the top, so their softest stands in for it, and any rate is rougher. M and X stay bonded in the products.", "over_the_free_gas_and_the_bare_film_eV": {"before the top": {"r²SCAN+rVV10": -1.22, "r²SCAN": -1.0, "rev-vdW-DF2": -0.96, "PBE0-D3(BJ)": -1.18}, "top": {"r²SCAN+rVV10": 0.01, "r²SCAN": 0.25, "rev-vdW-DF2": 0.2, "PBE0-D3(BJ)": 0.06}, "products": {"r²SCAN+rVV10": -0.22, "r²SCAN": 0.02, "rev-vdW-DF2": -0.07, "PBE0-D3(BJ)": -0.15}}, "barrier_eV": {"r²SCAN+rVV10": 1.23, "r²SCAN": 1.25, "rev-vdW-DF2": 1.16, "PBE0-D3(BJ)": 1.24}, "r²SCAN+rVV10": {"zero-point_energies_to_add_eV": {"before the top": 0.12, "top": 0.08, "products": 0.08}, "film_relaxed_lower_by_eV": 0.2, "bare_film": {"M's_neighbours_Å": "O 1.60, O 1.62, O 1.64, O 1.71", "X's_neighbours_Å": "Si 1.60, Mg 2.11, Mg 2.15, Mg 2.26", "angles_at_X_from_M_degrees": [116, 118, 139], "distances_Å": {"M–X": 1.6}, "Bader_charges": {"M": 3.22, "X": -1.64}, "gap_at_Γ_eV": {"r²SCAN+rVV10": 3.88, "PBE0-D3(BJ)": 5.81}}, "before the top": {"distances_Å": {"M–X": 1.61, "M–Y": 2.85, "Y–H": 1.01, "X–H": 2.67}, "Bader_charges": {"M": 3.22, "X": -1.64, "Y": -1.37, "H": 0.66}, "Y's_neighbours_Å": "H 0.97, H 1.01, Mg 1.97", "other_bonds_changed": {"made": {"Mg–O": 5, "Mg–O(Y)": 1}, "parted": {"Mg–O": 6}}, "gap_at_Γ_eV": {"r²SCAN+rVV10": 4.31, "PBE0-D3(BJ)": 6.23}}, "top": {"distances_Å": {"M–X": 1.68, "M–Y": 2.25, "Y–H": 1.96, "X–H": 0.99}, "Bader_charges": {"M": 3.22, "X": -1.53, "Y": -1.4, "H": 0.66}, "other_bonds_changed": {"made": {"Mg–O": 3, "Mg–O(Y)": 1}, "parted": {"Mg–O": 4}}, "gap_at_Γ_eV": {"r²SCAN+rVV10": 4.14, "PBE0-D3(BJ)": 6.11}}, "products": {"distances_Å": {"M–X": 1.68, "M–Y": 1.89, "Y–H": 2.54, "X–H": 1.06}, "Bader_charges": {"M": 3.23, "X": -1.55, "Y": -1.44, "H": 0.64}, "Y's_neighbours_Å": "H 0.97, Si 1.89, Mg 2.00", "other_bonds_changed": {"made": {"Mg–O": 2, "Mg–O(Y)": 1}, "parted": {"Mg–O": 4}}, "gap_at_Γ_eV": {"r²SCAN+rVV10": 4.15, "PBE0-D3(BJ)": 6.09}}, "atoms_about_M_at_the_top_Å": "Si(M) 0.00 0.00 0.00; O 0.36 -0.62 1.43; O 0.84 -0.41 -1.34; O(X) -1.60 0.38 -0.36; O 0.49 1.68 0.15; H(H) -1.92 -0.44 -0.81; O(Y) -0.93 -2.03 -0.25; H -0.71 -2.33 -1.14; Si 2.10 -1.45 -1.30; Si 0.27 2.31 1.73; O -1.17 1.65 2.09; Mg -1.12 -0.24 2.71; O 1.84 -2.70 -0.36; Mg -2.48 2.34 0.71; Mg -2.27 1.77 -2.31; Mg -3.72 -0.18 0.48; O -1.72 3.24 -1.02; Mg -1.50 -3.52 0.88; O -2.54 0.02 -3.03; O -3.59 -1.50 -1.10; O -3.87 1.43 -0.69; O 0.39 -4.05 1.50; Si -3.37 -1.26 -2.67", "rates": {"25 °C": {"log10_prefactor_per_s": 13.4, "log10_rate_once_there_per_s": -7.4, "log10_rate_at_1_bar_per_s": -7.4, "its_range_over_the_methods": [-7.6, -6.2], "free_energy_of_reaction_eV": 0.31}, "400 °C": {"log10_prefactor_per_s": 13.4, "log10_rate_once_there_per_s": 4.1, "log10_rate_at_1_bar_per_s": 3.8, "its_range_over_the_methods": [2.4, 3.8], "free_energy_of_reaction_eV": 0.94}, "900 °C": {"log10_prefactor_per_s": 13.4, "log10_rate_once_there_per_s": 8.1, "log10_rate_at_1_bar_per_s": 4.6, "its_range_over_the_methods": [3.6, 4.6], "free_energy_of_reaction_eV": 1.75}}}}, {"cell": 2, "atoms_M_and_X": [93, 83], "chosen_for": "low products", "outcome": "The path has one saddle. The barrier counts from another minimum of the molecule's, which lies 1.83 eV under the path's start. The molecule rests on another atom than M, and the barrier includes its move from there, where it may split more easily.", "over_the_free_gas_and_the_bare_film_eV": {"before the top": {"r²SCAN+rVV10": -0.52, "r²SCAN": -0.3, "rev-vdW-DF2": -0.2, "PBE0-D3(BJ)": -0.48}, "top": {"r²SCAN+rVV10": 1.94, "r²SCAN": 2.18, "rev-vdW-DF2": 2.0, "PBE0-D3(BJ)": 2.05}, "products": {"r²SCAN+rVV10": -0.96, "r²SCAN": -0.75, "rev-vdW-DF2": -0.64, "PBE0-D3(BJ)": -0.93}}, "barrier_eV": {"r²SCAN+rVV10": 2.46, "r²SCAN": 2.48, "rev-vdW-DF2": 2.19, "PBE0-D3(BJ)": 2.53}, "r²SCAN+rVV10": {"zero-point_energies_to_add_eV": {"before the top": 0.15, "top": 0.05, "products": 0.11}, "top's_imaginary_wavenumber_with_the_rest_of_the_film_held_per_cm": 265, "film_relaxed_lower_by_eV": 0.31, "bare_film": {"M's_neighbours_Å": "O 1.60, O 1.62, O 1.64, O 1.71", "X's_neighbours_Å": "Si 1.71, Si 1.73, Mg 2.03", "angles_at_X_from_M_degrees": [112, 112], "distances_Å": {"M–X": 1.71}, "Bader_charges": {"M": 3.22, "X": -1.67}, "gap_at_Γ_eV": {"r²SCAN+rVV10": 3.97, "PBE0-D3(BJ)": 5.9}}, "before the top": {"distances_Å": {"M–X": 1.7, "M–Y": 3.51, "Y–H": 0.98, "X–H": 2.98}, "Bader_charges": {"M": 3.22, "X": -1.67, "Y": -1.39, "H": 0.66}, "Y's_neighbours_Å": "H 0.98, H 1.01, Mg 2.01, Mg 2.19", "other_bonds_changed": {"made": {"Mg–O": 8, "Mg–O(Y)": 2}, "parted": {"Mg–O": 6}}, "gap_at_Γ_eV": {"r²SCAN+rVV10": 3.91, "PBE0-D3(BJ)": 5.84}}, "top": {"distances_Å": {"M–X": 1.8, "M–Y": 2.14, "Y–H": 1.41, "X–H": 1.06}, "Bader_charges": {"M": 3.22, "X": -1.56, "Y": -1.41, "H": 0.66}, "other_bonds_changed": {"made": {"Mg–O(Y)": 2, "Mg–O": 7}, "parted": {"Mg–O": 6, "Mg–O(X)": 1}}, "gap_at_Γ_eV": {"r²SCAN+rVV10": 4.02, "PBE0-D3(BJ)": 5.95}}, "products": {"distances_Å": {"M–X": 3.45, "M–Y": 1.68, "Y–H": 3.55, "X–H": 0.97}, "Bader_charges": {"M": 3.22, "X": -1.48, "Y": -1.55, "H": 0.64}, "Y's_neighbours_Å": "H 1.04, Si 1.68, Mg 2.19, Mg 2.47", "other_bonds_changed": {"made": {"Mg–O": 6, "Mg–O(Y)": 1}, "parted": {"Mg–O": 10}}, "gap_at_Γ_eV": {"r²SCAN+rVV10": 4.33, "PBE0-D3(BJ)": 6.27}}, "atoms_about_M_at_the_top_Å": "Si(M) 0.00 0.00 0.00; O -1.50 0.56 0.17; O 0.79 -0.75 -1.24; O 0.05 -1.23 1.14; O(X) 1.05 1.26 0.74; H(H) 1.08 1.70 -0.23; O(Y) 0.28 1.61 -1.38; H 0.54 0.99 -2.08; Mg -1.06 -0.35 2.58; O -0.81 1.59 2.49; Si 0.57 2.27 2.10; O -1.83 -0.05 -2.72; Mg -1.95 1.81 -2.22; O -1.87 3.49 -0.99; Mg 0.87 3.20 -2.40; O 0.11 3.82 1.65; O 1.85 2.26 2.98; O -0.56 2.40 -3.55; O 2.78 2.71 -2.20", "rates": {"25 °C": {"log10_prefactor_per_s": 14.5, "log10_rate_once_there_per_s": -27.1, "log10_rate_at_1_bar_per_s": -28.5, "its_range_over_the_methods": [-32.7, -28.5], "free_energy_of_reaction_eV": -0.4}, "400 °C": {"log10_prefactor_per_s": 13.9, "log10_rate_once_there_per_s": -4.5, "log10_rate_at_1_bar_per_s": -10.1, "its_range_over_the_methods": [-12.0, -10.1], "free_energy_of_reaction_eV": 0.25}, "900 °C": {"log10_prefactor_per_s": 13.7, "log10_rate_once_there_per_s": 3.2, "log10_rate_at_1_bar_per_s": -3.7, "its_range_over_the_methods": [-4.8, -3.7], "free_energy_of_reaction_eV": 1.07}}}}, {"cell": 2, "atoms_M_and_X": [110, 51], "chosen_for": "a low top", "outcome": "The path has one saddle. The barrier counts from another minimum of the molecule's, which lies 0.10 eV under the path's start. The molecule rests on another atom than M, and the barrier includes its move from there, where it may split more easily. With the rest of the film held, the reacting atoms have no unstable vibration at the top, so their softest stands in for it, and any rate is rougher. The products' lowest form is 0.08 eV under the path's own end. M and X stay bonded in the products.", "over_the_free_gas_and_the_bare_film_eV": {"before the top": {"r²SCAN+rVV10": -0.6, "r²SCAN": -0.35, "rev-vdW-DF2": -0.39, "PBE0-D3(BJ)": -0.5}, "top": {"r²SCAN+rVV10": -0.11, "r²SCAN": 0.13, "rev-vdW-DF2": 0.1, "PBE0-D3(BJ)": -0.01}, "products": {"r²SCAN+rVV10": -0.4, "r²SCAN": -0.15, "rev-vdW-DF2": -0.24, "PBE0-D3(BJ)": -0.31}}, "barrier_eV": {"r²SCAN+rVV10": 0.49, "r²SCAN": 0.48, "rev-vdW-DF2": 0.5, "PBE0-D3(BJ)": 0.49}, "r²SCAN+rVV10": {"zero-point_energies_to_add_eV": {"before the top": 0.12, "top": 0.07, "products": 0.14}, "bare_film": {"M's_neighbours_Å": "O 1.55, O 1.62, O 1.65, O 1.72", "X's_neighbours_Å": "Si 1.55, Mg 1.89", "angles_at_X_from_M_degrees": [151], "distances_Å": {"M–X": 1.55}, "Bader_charges": {"M": 3.22, "X": -1.61}, "gap_at_Γ_eV": {"r²SCAN+rVV10": 4.24, "PBE0-D3(BJ)": 6.18}}, "before the top": {"distances_Å": {"M–X": 1.58, "M–Y": 3.41, "Y–H": 1.03, "X–H": 1.54}, "Bader_charges": {"M": 3.22, "X": -1.58, "Y": -1.39, "H": 0.66}, "Y's_neighbours_Å": "H 0.99, H 1.03, Mg 2.06, Mg 2.37", "other_bonds_changed": {"made": {"Mg–O(Y)": 2}}, "gap_at_Γ_eV": {"r²SCAN+rVV10": 4.2, "PBE0-D3(BJ)": 6.15}}, "top": {"distances_Å": {"M–X": 1.64, "M–Y": 2.29, "Y–H": 1.48, "X–H": 1.05}, "Bader_charges": {"M": 3.23, "X": -1.54, "Y": -1.37, "H": 0.66}, "other_bonds_changed": {"made": {"Mg–O(Y)": 1}}, "gap_at_Γ_eV": {"r²SCAN+rVV10": 4.2, "PBE0-D3(BJ)": 6.14}}, "products": {"distances_Å": {"M–X": 1.7, "M–Y": 1.78, "Y–H": 2.63, "X–H": 0.98}, "Bader_charges": {"M": 3.24, "X": -1.47, "Y": -1.48, "H": 0.63}, "Y's_neighbours_Å": "H 0.98, Si 1.78, Mg 2.09", "other_bonds_changed": {"made": {"Mg–O": 1, "Mg–O(Y)": 1}}, "gap_at_Γ_eV": {"r²SCAN+rVV10": 4.16, "PBE0-D3(BJ)": 6.1}}, "atoms_about_M_at_the_top_Å": "Si(M) 0.00 0.00 0.00; O -1.32 -0.83 0.39; O -0.28 1.59 -0.24; O(X) 1.44 -0.37 0.68; O 0.30 -0.64 -1.58; H(H) 1.18 0.07 1.60; O(Y) -0.03 0.67 2.19; H -0.45 -0.15 2.48; Si -0.32 -2.20 -1.82; Mg -2.70 -0.26 -1.07; Si 0.29 2.92 0.54; O 1.88 2.54 1.00; Mg 3.35 -0.63 0.99; O -2.78 1.58 2.14; O -0.19 3.39 2.01; Mg -0.72 2.11 3.38; O 2.79 -0.47 2.97; O 0.36 -1.18 4.18; Si 1.92 -1.52 3.79; O -1.83 0.45 4.22; Si -0.43 -0.02 5.03; O 0.44 1.34 4.94", "rates": {"25 °C": {"log10_prefactor_per_s": 13.5, "log10_rate_once_there_per_s": 5.2, "log10_rate_at_1_bar_per_s": 5.1, "its_range_over_the_methods": [1.4, 5.1], "free_energy_of_reaction_eV": 0.2}, "400 °C": {"log10_prefactor_per_s": 13.4, "log10_rate_once_there_per_s": 9.7, "log10_rate_at_1_bar_per_s": 4.9, "its_range_over_the_methods": [3.0, 4.9], "free_energy_of_reaction_eV": 0.86}, "900 °C": {"log10_prefactor_per_s": 13.4, "log10_rate_once_there_per_s": 11.3, "log10_rate_at_1_bar_per_s": 4.8, "its_range_over_the_methods": [3.7, 4.8], "free_energy_of_reaction_eV": 1.7}}}}, {"cell": 3, "atoms_M_and_X": [91, 88], "chosen_for": "being typical", "outcome": "The path has 2 saddles. The barrier counts from another minimum of the molecule's, which lies 0.62 eV under the path's start. The molecule rests on another atom than M, and the barrier includes its move from there, where it may split more easily. With the rest of the film held, the reacting atoms have no unstable vibration at the top, so their softest stands in for it, and any rate is rougher. M and X stay bonded in the products.", "over_the_free_gas_and_the_bare_film_eV": {"before the top": {"r²SCAN+rVV10": -0.91, "r²SCAN": -0.68, "rev-vdW-DF2": -0.72, "PBE0-D3(BJ)": -0.81}, "top": {"r²SCAN+rVV10": 0.78, "r²SCAN": 1.03, "rev-vdW-DF2": 0.81, "PBE0-D3(BJ)": 0.9}, "products": {"r²SCAN+rVV10": 0.69, "r²SCAN": 0.94, "rev-vdW-DF2": 0.71, "PBE0-D3(BJ)": 0.79}}, "barrier_eV": {"r²SCAN+rVV10": 1.69, "r²SCAN": 1.71, "rev-vdW-DF2": 1.53, "PBE0-D3(BJ)": 1.71}, "r²SCAN+rVV10": {"zero-point_energies_to_add_eV": {"before the top": 0.14, "top": 0.08, "products": 0.12}, "each_step's_start,_saddle_and_end_over_the_path's_start,_at_the_search's_settings,_eV": [[0.0, 0.74, 0.52], [0.52, 1.03, 0.94]], "bare_film": {"M's_neighbours_Å": "O 1.60, O 1.60, O 1.62, O 1.69", "X's_neighbours_Å": "Si 1.62, Si 1.65", "angles_at_X_from_M_degrees": [122], "distances_Å": {"M–X": 1.62}, "Bader_charges": {"M": 3.22, "X": -1.64}, "gap_at_Γ_eV": {"r²SCAN+rVV10": 4.24, "PBE0-D3(BJ)": 6.2}}, "before the top": {"distances_Å": {"M–X": 1.64, "M–Y": 3.3, "Y–H": 0.99, "X–H": 1.79}, "Bader_charges": {"M": 3.22, "X": -1.64, "Y": -1.32, "H": 0.65}, "Y's_neighbours_Å": "H 0.98, H 0.99, Mg 2.16, Mg 2.22", "other_bonds_changed": {"made": {"Mg–O(Y)": 2}}, "gap_at_Γ_eV": {"r²SCAN+rVV10": 4.24, "PBE0-D3(BJ)": 6.2}}, "top": {"distances_Å": {"M–X": 1.75, "M–Y": 2.33, "Y–H": 2.52, "X–H": 1.02}, "Bader_charges": {"M": 3.22, "X": -1.57, "Y": -1.4, "H": 0.69}, "other_bonds_changed": {"made": {"Mg–O(Y)": 2, "Mg–O": 1, "O–Si": 1}}, "gap_at_Γ_eV": {"r²SCAN+rVV10": 4.27, "PBE0-D3(BJ)": 6.23}}, "products": {"distances_Å": {"M–X": 1.83, "M–Y": 1.88, "Y–H": 2.46, "X–H": 1.01}, "Bader_charges": {"M": 3.23, "X": -1.55, "Y": -1.45, "H": 0.68}, "Y's_neighbours_Å": "H 0.97, Si 1.88, Mg 2.07, Mg 2.26", "other_bonds_changed": {"made": {"Mg–O(Y)": 2, "Mg–O": 1, "O–Si": 1}, "parted": {"Mg–O": 1}}, "gap_at_Γ_eV": {"r²SCAN+rVV10": 4.23, "PBE0-D3(BJ)": 6.2}}, "atoms_about_M_at_the_top_Å": "Si(M) 0.00 0.00 0.00; O 0.77 -1.38 -0.25; O -0.59 0.50 -1.42; O 0.93 1.31 0.43; O(X) -1.51 0.16 0.86; O(Y) 0.34 -0.78 2.17; H(H) -1.63 0.72 1.70; H -0.53 -0.86 2.58; Si 0.86 2.78 -0.40; Mg 1.51 0.95 2.35; Si -2.77 -1.05 0.59; Mg -2.47 0.99 -1.77; O -2.05 -2.45 0.33; O -3.51 -0.32 -0.61; O 2.76 -0.45 2.65; O -2.14 1.62 3.00; Mg 1.63 -2.00 3.15; O -3.35 -1.08 2.10; O 0.41 1.51 3.80; Si -1.06 1.92 4.26; O 0.24 -2.17 4.56; Si -3.78 2.02 3.04", "rates": {"25 °C": {"log10_prefactor_per_s": 13.6, "log10_rate_once_there_per_s": -15.0, "log10_rate_at_1_bar_per_s": -15.0, "its_range_over_the_methods": [-15.4, -12.3], "free_energy_of_reaction_eV": 1.26}, "400 °C": {"log10_prefactor_per_s": 13.1, "log10_rate_once_there_per_s": 0.4, "log10_rate_at_1_bar_per_s": -1.9, "its_range_over_the_methods": [-3.8, -1.9], "free_energy_of_reaction_eV": 1.92}, "900 °C": {"log10_prefactor_per_s": 13.0, "log10_rate_once_there_per_s": 5.7, "log10_rate_at_1_bar_per_s": 0.9, "its_range_over_the_methods": [-0.2, 0.9], "free_energy_of_reaction_eV": 2.75}}}}, {"cell": 3, "atoms_M_and_X": [94, 45], "chosen_for": "being typical", "outcome": "The path has one saddle. The barrier counts from another minimum of the molecule's, which lies 0.68 eV under the path's start. The molecule rests on another atom than M, and the barrier includes its move from there, where it may split more easily. M and X stay bonded in the products.", "over_the_free_gas_and_the_bare_film_eV": {"before the top": {"r²SCAN+rVV10": -0.45, "r²SCAN": -0.2, "rev-vdW-DF2": -0.24, "PBE0-D3(BJ)": -0.33}, "top": {"r²SCAN+rVV10": 1.41, "r²SCAN": 1.66, "rev-vdW-DF2": 1.51, "PBE0-D3(BJ)": 1.49}, "products": {"r²SCAN+rVV10": 0.91, "r²SCAN": 1.15, "rev-vdW-DF2": 1.05, "PBE0-D3(BJ)": 0.95}}, "barrier_eV": {"r²SCAN+rVV10": 1.86, "r²SCAN": 1.86, "rev-vdW-DF2": 1.76, "PBE0-D3(BJ)": 1.82}, "r²SCAN+rVV10": {"zero-point_energies_to_add_eV": {"before the top": 0.14, "top": 0.03, "products": 0.13}, "top's_imaginary_wavenumber_with_the_rest_of_the_film_held_per_cm": 533, "bare_film": {"M's_neighbours_Å": "O 1.61, O 1.61, O 1.61, O 1.69", "X's_neighbours_Å": "Si 1.61, Mg 1.95, Mg 2.14, Mg 2.54", "angles_at_X_from_M_degrees": [82, 99, 113], "distances_Å": {"M–X": 1.61}, "Bader_charges": {"M": 3.22, "X": -1.63}, "gap_at_Γ_eV": {"r²SCAN+rVV10": 4.24, "PBE0-D3(BJ)": 6.2}}, "before the top": {"distances_Å": {"M–X": 1.61, "M–Y": 3.74, "Y–H": 0.99, "X–H": 4.71}, "Bader_charges": {"M": 3.22, "X": -1.63, "Y": -1.35, "H": 0.66}, "Y's_neighbours_Å": "H 0.97, H 0.99, Mg 2.21", "other_bonds_changed": {"made": {"Mg–O(Y)": 1}}, "gap_at_Γ_eV": {"r²SCAN+rVV10": 4.25, "PBE0-D3(BJ)": 6.21}}, "top": {"distances_Å": {"M–X": 1.72, "M–Y": 2.12, "Y–H": 1.37, "X–H": 1.11}, "Bader_charges": {"M": 3.22, "X": -1.54, "Y": -1.33, "H": 0.64}, "other_bonds_changed": {"made": {"Mg–O(Y)": 1, "Mg–O": 1, "O–Si": 1}, "parted": {"Mg–O": 3}}, "gap_at_Γ_eV": {"r²SCAN+rVV10": 4.27, "PBE0-D3(BJ)": 6.23}}, "products": {"distances_Å": {"M–X": 1.73, "M–Y": 1.74, "Y–H": 2.38, "X–H": 0.99}, "Bader_charges": {"M": 3.24, "X": -1.51, "Y": -1.44, "H": 0.65}, "Y's_neighbours_Å": "H 0.97, Si 1.74, Mg 2.08", "other_bonds_changed": {"made": {"Mg–O(Y)": 1, "Mg–O": 1, "O–Si": 1}, "parted": {"Mg–O": 2}}, "gap_at_Γ_eV": {"r²SCAN+rVV10": 4.27, "PBE0-D3(BJ)": 6.23}}, "atoms_about_M_at_the_top_Å": "Si(M) 0.00 0.00 0.00; O -1.01 0.53 1.17; O 1.48 0.26 0.67; O 0.37 -1.39 -0.88; O(X) -0.23 1.12 -1.28; H(H) -1.23 0.63 -1.40; O(Y) -1.84 -0.49 -0.94; H -1.67 -1.28 -1.47; Si 1.71 -2.30 -0.82; Si -2.29 1.58 1.23; Mg -0.24 2.99 -0.53; Mg 0.07 -0.11 -3.10; O -3.63 0.94 0.57; O -2.93 -2.28 0.79; Mg -3.77 -0.87 -0.52; O -1.78 0.41 -3.60; O 1.16 2.70 -2.94; O -3.83 -1.17 -2.55", "rates": {"25 °C": {"log10_prefactor_per_s": 14.4, "log10_rate_once_there_per_s": -17.1, "log10_rate_at_1_bar_per_s": -19.5, "its_range_over_the_methods": [-23.6, -19.5], "free_energy_of_reaction_eV": 1.49}, "400 °C": {"log10_prefactor_per_s": 13.6, "log10_rate_once_there_per_s": -0.4, "log10_rate_at_1_bar_per_s": -6.2, "its_range_over_the_methods": [-8.0, -6.2], "free_energy_of_reaction_eV": 2.13}, "900 °C": {"log10_prefactor_per_s": 13.3, "log10_rate_once_there_per_s": 5.3, "log10_rate_at_1_bar_per_s": -1.5, "its_range_over_the_methods": [-2.5, -1.5], "free_energy_of_reaction_eV": 2.95}}}}], "run_times": ["r²SCAN+rVV10 relaxation of the film alone, in VASP, 3 runs (110 atoms): 172 to 231 s each on 16 vCPUs (AMD EPYC).", "a search for the reaction's paths with the learned potential PET-MAD and D3(BJ), 3 runs (113 atoms): 4,942 to 7,243 s each on 8 vCPUs (AMD EPYC, Intel Xeon).", "r²SCAN+rVV10 search for the saddle and its two sides, in VASP, with the learned potential PET-MAD choosing the steps, 6 runs (113 atoms): 1,068 to 4,137 s each on 16 vCPUs (AMD EPYC, Intel Xeon).", "r²SCAN+rVV10 relaxation of the products, in VASP, with the learned potential PET-MAD choosing the steps, 6 runs (113 atoms): 140 to 463 s each on 16 vCPUs (AMD EPYC, Intel Xeon).", "r²SCAN+rVV10 relaxation of the film once the gas is taken out, in VASP, with the learned potential PET-MAD choosing the steps, 6 runs (110 atoms): 288 to 555 s each on 16 vCPUs (AMD EPYC, Intel Xeon).", "a search for the molecule's other poses with the learned potential PET-MAD and D3(BJ), 6 runs (113 atoms): 116 to 234 s each on 4 vCPUs (AMD EPYC, Intel Xeon).", "single points in r²SCAN+rVV10, then rev-vdW-DF2, then r²SCAN, then PBE0-D3(BJ), in VASP, 24 runs (3 to 113 atoms): 158 to 1,391 s each on 16 vCPUs (AMD EPYC, Intel Xeon).", "r²SCAN+rVV10 vibrations of the reacting atoms, by finite differences, in VASP, 24 runs (110 to 113 atoms): 419 to 2,060 s each on 16 vCPUs (AMD EPYC, Intel Xeon).", "r²SCAN+rVV10 single points with no spin, opposed spins and as a triplet, in VASP, 12 runs (113 atoms): 439 to 915 s each on 16 vCPUs (AMD EPYC, Intel Xeon).", "r²SCAN+rVV10 relaxation of the intact molecule, in VASP, with the learned potential PET-MAD choosing the steps (113 atoms): 461 s on 16 vCPUs (AMD EPYC).", "r²SCAN+rVV10 relaxation and vibrations of the free gas, in VASP (3 atoms): 507 s on 16 vCPUs (Intel Xeon)."]}